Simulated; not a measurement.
{"formula": "NdEr3S6", "space_group": "P2_1/m", "property": "point defect", "of": {"defect": "Er on Nd's site"}, "method": {"name": "HSE06 supercell at one k-point, with the atoms held where r²SCAN left them after a search in PBEsol, and corrected for its size, with the 4f electrons of Er held in the core, as many as Er³⁺ has", "program": "VASP 6.6.1, with our DFT code for the band gap and the permittivities, and pydefect 0.10.1 for the correction", "known_error": "This sort of defect wasn't checked systematically, but donors' levels deeper than 0.1 eV were 0.3 eV from measured ones on average, and anion vacancies' 0.5 eV; any level at which the 4f shell of Er gains or loses an electron is missing, and so is any charge that needs one."}, "notes": ["Charges from +2 to −2 were calculated, in a supercell of 60 atoms whose images lie 11.0 Å apart. There, at one mean-value k-point, away from Γ, VASP relaxed 16 defect structures with PBEsol, and then, with r²SCAN, the best at each charge that the defect held. A relaxation stops, often at its first step in the second functional, once it is predicted to gain under 4 meV more in the first or 8 meV in the second, and that gain is counted. One that runs out of steps may have up to 50 meV left. The size correction (after Kumagai and Oba) uses a static permittivity of 14.3 to 16.9 by axis.", "VASP then ran HSE06 on three of the defect's structures and on the perfect cell, with the atoms held. Those are the states that were stable in r²SCAN or might become so, and the hybrid hasn't tested any other charge. The valence-band top is the perfect cell's highest level, moved by r²SCAN's step from its k-point to the true top, and the gap of 1.8 eV is HSE06's by our DFT code. The 4f electrons of Nd and Er are held in the core, so any band edge, level or trapping that they would bring is left out.", "An electron that might trap itself beside it wasn't sought. This Er has no valence electron left to give once the defect's charge is 0, so at +2 the further holes are on the host's atoms. Only the nearest neighbours are listed, so longer bonds may be left out.", "The remaining notes are on the crystal's structure and ground state.", "Nd and Er are calculated as trivalent, with their 4f electrons held in the core, so those moments and levels are left out. Their PAW files are pslibrary's, regenerated with an added f projector that was set by agreement with VASP.", "The gap in r²SCAN is typically 20 to 30% too narrow, by our tests."], "caution": "Some of these results are doubtful; see the notes after them.", "values": {"host_band_gap_eV": 1.8, "stable_charges": [2, 0], "transition_levels": [{"charges": "+2/0", "above_valence_band_eV": 0.13, "below_conduction_band_eV": 1.67}]}, "structure": {"cell": {"a": 10.992, "b": 3.952, "c": 11.262, "beta": 108.85}, "sites": [["Nd", "2e", 0.0492, 0.25, 0.1952], ["Er", "2e", 0.1614, 0.25, 0.5868], ["Er", "2e", 0.4412, 0.25, 0.3328], ["Er", "2e", 0.6801, 0.25, 0.0019], ["S", "2e", 0.1186, 0.25, 0.9635], ["S", "2e", 0.3944, 0.25, 0.5584], ["S", "2e", 0.4777, 0.25, 0.1117], ["S", "2e", 0.7343, 0.25, 0.7719], ["S", "2e", 0.8027, 0.25, 0.2513], ["S", "2e", 0.9182, 0.25, 0.5932]], "relaxed_in": "r²SCAN", "starting_structure": "a calculated one from the Materials Project"}, "ground_state": {"method": "r²SCAN", "program": "our DFT code", "energy_above_hull_meV_per_atom": 0, "magnetic_order_without_4f_moments": "none"}, "notes_on_the_results": {"notes": ["As the Fermi level rises through the gap, the defect's charge goes from +2 to 0. (+2/0) lies 0.13 eV above the valence-band top and 1.67 eV below the conduction-band bottom. It takes more than one electron at once (negative U), and there the charge +1 lies 0.35 eV higher. No negative state was found to be stable in the gap.", "Counting from the valence-band top, the study from r²SCAN's energies, in the same gap, has (+2/0) at 0.03 eV.", "At a charge of 0, it has 8 S at 2.78 to 3.04 Å, where Nd had 8 S at 2.89 to 3.03 Å. At a charge of +2, it has 8 S at 2.68 to 3.15 Å, where Nd had 8 S at 2.89 to 3.03 Å, and lies 0.4 Å off the site, and 2 S atoms have moved 0.7 to 0.8 Å off their sites, and two S have formed a bond of 2.13 Å.", "That near the valence-band top, and at so high a charge, (+2/0) may not lie in the gap at all, given the error of the correction for the cell's size."]}, "run_times": {"this_property": ["Our DFT code, r²SCAN single point (20 atoms, 24 k-points): 19 s on 4 vCPUs (Intel Xeon).", "Our DFT code, HSE06 single point (20 atoms, 48 k-points): 1.9 min on 32 vCPUs (AMD EPYC).", "Our DFT code, r²SCAN single point with band energies (20 atoms, 48 k-points, bands at 4 k-points): 24 s on 4 vCPUs (Intel Xeon).", "Our DFT code, r²SCAN DFPT Γ-point phonons, permittivity and Born charges with their ground state (20 atoms, 48 k-points, 336-point k-mesh for the field's response in a reduced basis): 34 min on 16 vCPUs (Intel Xeon).", "pydefect, finite-size charge corrections, 24 runs: 1 to 7 s each on 4 vCPUs (AMD EPYC), summing to 73 s.", "Its runs, timed or not, include those on the perfect crystal, and the semilocal search for the defect's structures."]}}